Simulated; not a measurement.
{"formula": "Ba2YInO5", "space_group": "Cmc2_1", "property": "lattice thermal conductivity", "of": {"temperature_K": 300}, "method": {"name": "the phonons' Boltzmann equation with three-phonon, four-phonon and isotope scattering, and wave-like tunnelling between branches, on forces from r²SCAN", "program": "The DFT code, phono3py 4.13 and FourPhonon 1.3, with our own scripts for the force constants", "known_error": "In our test of r²SCAN near 300 K on 44 crystals that are bonded in three dimensions, it lay typically 13% above single crystals' measured values and 50% above polycrystals', and one in ten was off by a factor of 2."}, "notes": ["The crystal is taken as perfectly ordered, and any mixing of its elements on one kind of site, as in a solid solution, would usually lower the conductivity, and greatly if their masses differ widely.", "The conductivity is a mean over directions, for the perfect lattice as it is at 0 K, whether or not that survives to this temperature.", "The force constants were fitted to the forces in 78 randomly displaced supercells, with Born charges found by perturbation theory with r²SCAN.", "The strongest bonds set the cubic forces' share, which says little of a loosely held atom.", "The carriers' medians are weighted by the heat that each mode carries, and that of the free path needn't be the product of the other two. These medians follow whichever modes still carry the heat, so more scattering can raise them.", "The carriers' speed along a direction is only its part that way, and the figures that name no direction are of the mean.", "Branches are counted from the lowest at each wavevector.", "The phonons' mesh has 390 wavevectors, and a listed mode's share of the heat is that of all its equivalent wavevectors together. The modes nearest Γ also stand for the longer waves that the mesh misses, so their shares, and those of the lowest frequencies, depend on the mesh.", "Tunnelling between branches is in the conductivity, and is left out of the shares of the heat and of the medians.", "An element's sites are numbered in the order in which the structure lists them.", "Wavevectors q are in the reciprocal axes of the conventional cell.", "The remaining notes are on the crystal's structure and ground state.", "The gap in r²SCAN is typically 20 to 30% too narrow, by our tests."], "values": {"conductivity_W_per_m_K": 2.5, "conductivity_by_axis_W_per_m_K": {"a": 3.9, "b": 1.8, "c": 1.6}, "isotopically_pure_conductivity_W_per_m_K": 2.5, "conductivity_in_100_nm_grains_W_per_m_K": 2.0, "conductivity_by_axis_within_one_100_nm_grain_W_per_m_K": {"a": 3.2, "b": 1.4, "c": 1.2}, "frequency_below_which_heat_is_carried_in_100_nm_grains_cm-1": {"50%": 75, "90%": 205}, "percent_of_heat_by_the_lowest_three_branches_in_100_nm_grains": 37, "lattice_thermal_diffusivity_mm2_per_s": 1.1, "isochoric_heat_capacity_MJ_per_m3_K": 2.14, "heat_carriers": {"median_free_path_nm": 12, "median_speed_km_per_s": 2.1, "median_lifetime_ps": 5.9, "percent_of_heat_capacity_that_carries_half_the_heat": 1.5}, "heat_carriers_along_the_best_direction": {"median_speed_km_per_s": 1.7, "median_lifetime_ps": 4.6, "percent_of_heat_capacity_that_carries_half_the_heat": 2.0}, "heat_carriers_along_the_worst_direction": {"median_speed_km_per_s": 1.7, "median_lifetime_ps": 8.7, "percent_of_heat_capacity_that_carries_half_the_heat": 0.3}, "frequency_below_which_heat_is_carried_cm-1": {"50%": 57, "90%": 168}, "percent_of_heat_by_frequency_cm-1": {"0 to 50": 46, "50 to 100": 31, "100 to 150": 12, "150 to 200": 3, "200 to 250": 2, "250 to 300": 2, "over 300": 5}, "percent_of_heat_by_branch": {"1": 14, "2": 23, "3": 12, "4": 7, "5": 3, "6": 4, "7 to 54": 37}, "modes_that_carry_the_most_heat": [{"branch": 2, "at": "q = (1/13, 0, 0)", "equivalent_wavevectors": 2, "frequency_cm-1": 21, "speed_km_per_s": 2.9, "lifetime_ps": 74, "percent_of_heat": 4.0}, {"branch": 2, "at": "q = (0, 1/3, 0)", "equivalent_wavevectors": 2, "frequency_cm-1": 22, "speed_km_per_s": 2.6, "lifetime_ps": 65, "percent_of_heat": 3.3}, {"branch": 2, "at": "q = (1/13, 0, 1/5)", "equivalent_wavevectors": 4, "frequency_cm-1": 26, "speed_km_per_s": 2.8, "lifetime_ps": 37, "percent_of_heat": 2.9}, {"branch": 2, "at": "q = (0, 1/3, 1/5)", "equivalent_wavevectors": 4, "frequency_cm-1": 25, "speed_km_per_s": 2.5, "lifetime_ps": 35, "percent_of_heat": 2.4}, {"branch": 2, "at": "q = (0, 0, 1/5)", "equivalent_wavevectors": 2, "frequency_cm-1": 17, "speed_km_per_s": 2.8, "lifetime_ps": 61, "percent_of_heat": 2.3}, {"branch": 3, "at": "q = (1/13, 0, 0)", "equivalent_wavevectors": 2, "frequency_cm-1": 38, "speed_km_per_s": 4.9, "lifetime_ps": 12, "percent_of_heat": 2.0}, {"branch": 3, "at": "q = (0, 0, 1/5)", "equivalent_wavevectors": 2, "frequency_cm-1": 22, "speed_km_per_s": 3.7, "lifetime_ps": 31, "percent_of_heat": 2.0}, {"branch": 1, "at": "q = (1/13, 0, 1/5)", "equivalent_wavevectors": 4, "frequency_cm-1": 21, "speed_km_per_s": 2.2, "lifetime_ps": 36, "percent_of_heat": 1.9}], "heat_capacity_weighted_anharmonic_linewidth_percent_of_frequency": 3.4, "cubic_forces_at_classical_thermal_displacements_percent_of_harmonic": 19, "four_phonon_percent_of_heat_carrying_phonons_scattering": 11, "tunnelling_percent_of_conductivity": 13}, "structure": {"cell": {"a": 3.579, "b": 14.394, "c": 11.633}, "sites": [["Ba", "4a", 0, 0.1033, 0], ["Ba", "4a", 0, 0.1434, 0.3968], ["Y", "4a", 0, 0.2171, 0.6766], ["In", "4a", 0, 0.4766, 0.2319], ["O", "4a", 0, 0.055, 0.6467], ["O", "4a", 0, 0.2782, 0.0497], ["O", "4a", 0, 0.3186, 0.2963], ["O", "4a", 0, 0.3722, 0.6927], ["O", "4a", 0, 0.4912, 0.9044]], "relaxed_in": "r²SCAN", "starting_structure": "a calculated one from the Alexandria database"}, "ground_state": {"method": "r²SCAN", "program": "dft", "energy_above_hull_meV_per_atom": 41, "magnetic_order": "none"}, "notes_on_the_results": {"notes": ["The conductivity would be 12% higher without four-phonon scattering, and 1% lower in the relaxation-time approximation.", "Our own correction for the longest sound waves, which phono3py's mesh samples poorly, gives 11% of the conductivity.", "The grains' walls are taken to scatter every phonon. The conductivity in grains includes 0.33 W/(m K) of tunnelling, which was calculated again with the walls' scattering added to the modes' widths. The values by axis within one grain include tunnelling.", "Tunnelling isn't calculated again for the mean values without four-phonon scattering and with one isotope of each element, but is held at 0.32 W/(m K).", "By the fitted force constants, the lowest optical mode at Γ is 48 cm⁻¹, moving the atoms mostly along a, with 60% of its kinetic energy on Ba (55% on Ba1), 17% on Y, 12% on O and 11% on In; and the lowest mode of the waves that double the cell, at q = (0, 0, 1/2), is 29 cm⁻¹, moving the atoms mostly along a, with 53% of its kinetic energy on Ba (29% on Ba1 and 24% on Ba2), 18% on In, 16% on Y and 13% on O. Under 40 cm⁻¹ the fit can be off by tens of cm⁻¹, and can hide a weak instability. A mode can be low because its atoms are heavy, so these shares needn't show which atom is held most loosely.", "A separate calculation of its harmonic spectrum, by frozen waves, found no imaginary mode at its own wavevectors."]}, "run_times": {"this_property": ["Drawing of randomly displaced supercells: 2 s on 4 vCPUs (AMD EPYC).", "r²SCAN single point, 70 runs: from 8 s (90 atoms, 2 k-points) to 33 s (90 atoms, 2×2×2 k-mesh) on 16 vCPUs (AMD EPYC), summing to 15 min.", "r²SCAN single point, 12 runs: from 18 s to 19 s (both of those: 54 atoms, 4 k-points) on 4 vCPUs (AMD EPYC), summing to 3.7 min.", "r²SCAN DFPT permittivity and Born charges with their ground state (18 atoms, 40 k-points, further k-points of its own for the field's response): 24 s on 16 vCPUs (AMD EPYC).", "phono3py and FourPhonon, phonon Boltzmann transport with three-phonon scattering and randomly sampled four-phonon processes, after a fit of force constants to given forces (18 atoms, 390 three-phonon q-points): 5.0 min on 16 vCPUs (Intel Xeon).", "Together these used 5.8 vCPU-hours."]}}